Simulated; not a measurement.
{"formula": "Tb3CuSiSe7", "space_group": "P6_3", "property": "point defect", "of": {"defect": "N on Se's site", "site": ["Se", "6c", 0.1017, 0.5794, 0.7425]}, "method": {"name": "r²SCAN supercell at one k-point, searched from several starting structures in PBEsol, corrected for its size, and set against HSE06's band edges", "program": "VASP 6.6.1, with our DFT code for the band edges and the permittivity, and pydefect 0.10.1 for the correction", "known_error": "Twenty-four acceptors' levels were 0.26 eV from measured ones on average, and mostly too deep, and localised holes were up to 0.8 eV too deep; formation energies were 0.5 eV off for Schottky and Frenkel pairs, nearly all in halides, and a like calculation of neutral oxygen vacancies was 0.8 eV off."}, "notes": ["Charges from +1 to −1 were calculated, in a supercell of 48 atoms whose images lie 10.3 Å apart. There, at one mean-value k-point, away from Γ, VASP relaxed twelve defect structures with PBEsol, and then, with r²SCAN, the best at each charge that the defect held. A relaxation stops, often at its first step in the second functional, once it is predicted to gain under 4 meV more in the first or 8 meV in the second, and that gain is counted. One that runs out of steps may have up to 50 meV left. The size correction (after Kumagai and Oba) uses a static permittivity of 15.8 to 17.4 by axis. Of three sites it is on the one that is lowest at a charge of −1, by 0.12 and 0.82 eV in PBEsol. Its other charges were started only there, and on another site its levels may differ.", "Aligned by the mean electrostatic potential, HSE06's valence-band top lies 0.39 eV below r²SCAN's, and its conduction-band bottom 0.12 eV above r²SCAN's, whose gap is 1.84 eV with the supercell's settings. The 4f electrons of Tb are held in the core, so any band edge, level or trapping that they would bring is left out. Unless it is said below, a deep level stays put while those edges move, so its depth changes by that edge's shift.", "N₂ is taken as no richer than at 1000 K and 1 bar, and all else is at 0 K.", "Only the nearest neighbours are listed, so longer bonds may be left out.", "The remaining notes are on the crystal's structure and ground state.", "Tb is calculated as trivalent, with its 4f electrons held in the core, so their moment and levels are left out. Its PAW file is pslibrary's, regenerated with an added f projector that was set by agreement with VASP.", "r²SCAN puts Cu's and Ag's filled d levels too high, so such a compound's gap is typically 0.6 to 1.1 eV too narrow, and can close."], "caution": "Some of these results are doubtful; see the notes after them.", "structure": {"cell": {"a": 10.329, "c": 6.017}, "sites": [["Tb", "6c", 0.1328, 0.3562, 0], ["Cu", "2a", 0, 0, 0.452], ["Si", "2b", "1/3", "2/3", 0.5903], ["Se", "2b", "1/3", "2/3", 0.2162], ["Se", "6c", 0.0985, 0.2595, 0.468], ["Se", "6c", 0.1017, 0.5794, 0.7425]], "relaxed_in": "r²SCAN", "starting_structure": "a calculated one from the Materials Project"}, "values": {"host_band_gap_eV": 2.35, "stable_charges": [0, -1], "further_charges_may_be_stable": true, "transition_levels": [{"charges": "0/-1", "above_valence_band_eV": 0.35, "below_conduction_band_eV": 2.0, "kind": "hole localised at the defect"}], "formation_energy_with_fermi_level_at_valence_band_top_eV": {"+1": 2.97, "0": 2.88, "-1": 3.23}, "formation_energy_with_fermi_level_in_mid_gap_eV": 2.06, "growth_for_these_energies": {"favours_the_defect": "most", "chemical_potentials_from_elements_at_0_K_eV": {"N": -1.11, "Se": -0.12}, "in_equilibrium_with": ["solid Tb₂Se₃ (structure by analogy)", "solid Cu₃SiSe₄ from OQMD", "solid Si₃N₄ from the Materials Project", "solid Tb₈Se₁₅ from the Materials Project"]}, "unpaired_electrons": {"0": 1, "-1": 0}}, "ground_state": {"method": "r²SCAN", "program": "our DFT code", "energy_above_hull_meV_per_atom": 0, "magnetic_order_without_4f_moments": "none"}, "notes_on_the_results": {"notes": ["At the level (0/−1) the hole is localised on a single Cu (one with 3 Se neighbours). Its energy is taken from the orbital that it empties, in the distorted cell with that orbital filled, since r²SCAN would spread it out, and moves with the valence-band top from r²SCAN to HSE06. In our tests holes that spread this far over their neighbours came out 0.2 to 0.3 eV too deep in a cell of the usual size. It isn't known whether the defect can turn positive, since no starting structure put a second hole into the first one's distortion.", "At a charge of −1, it has 1 Si at 1.71 Å and 3 Tb at 2.19 to 3.12 Å, where Se had 1 Si at 2.28 Å and 3 Tb at 2.93 to 3.17 Å, and lies 0.3 Å off the site, and one Tb atom has moved 1.3 Å towards the defect's site. At a charge of 0 the defect has the localised hole. 40% of its orbital is on one Cu, with 27% in all on two Se nearby. The Cu's 3 bonds to Se, of 2.34 to 2.37 Å, shorten by 0.02 Å. Farther out, one Tb at 4.40 Å moves most, by 1.45 Å.", "At a charge of +1 it or the atoms near it can rearrange, but the best such structure that was found misses being stable by 0.09 eV where it comes nearest: it has 1 Si at 1.77 Å, 1 Se at 2.00 Å and 2 Tb at 2.52 to 2.57 Å, where Se had 1 Si at 2.28 Å and 3 Tb at 2.93 to 3.17 Å (of which 1 Tb is now 4.45 Å away), and lies 1.4 Å off the site.", "The following capture's numbers are only for information, and aren't settled, since the carrier is loosely trapped, and in GaN such a one's emission came out 0.8 eV too low. At a charge of 0 the defect can capture an electron from the conduction-band bottom, which frees 2.00 eV. The atoms then move, by 20.7 amu^½ Å in mass-weighted distance, and give 0.32 eV to phonons, so the emission peaks at 1.68 eV. Of that relaxation, 0.17 eV is the correction for the cell's size, mostly for the ions' polarisation beyond it. The motion and its forces are only those within the cell. By the forces that set off that motion, the phonons' mean energy is 19 meV, and so the Huang–Rhys factor is 17. That makes the band 0.19 eV wide at half its height in the cold, and 0.31 eV at 300 K. The two states' parabolas cross 2.2 eV up, which is the classical barrier to capture without light. Any error in HSE06's gap passes into these energies."]}, "run_times": {"this_property": ["Our DFT code, r²SCAN single point (24 atoms, 36 k-points): 37 s on 4 vCPUs (Intel Xeon).", "Our DFT code, HSE06 single point with band energies (24 atoms, 36 k-points, bands at 2 k-points): 7.5 min on 32 vCPUs (Intel Xeon).", "Our DFT code, r²SCAN single point with band energies (24 atoms, 45 k-points, bands at 4 k-points): 41 s on 4 vCPUs (Intel Xeon).", "Our DFT code, r²SCAN DFPT Γ-point phonons, permittivity and Born charges with their ground state (24 atoms, 45 k-points, 288-point k-mesh for the field's response in a reduced basis): 69 min on 16 vCPUs (AMD EPYC).", "pydefect, finite-size charge corrections, 22 runs: 2 to 4 s each on 4 vCPUs (AMD EPYC), summing to 59 s.", "Its runs, timed or not, include those on the perfect crystal, and any on an element, but not those behind its hull of competing phases."]}}